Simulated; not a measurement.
{"formula": "In2Sn3Cl8", "space_group": "C2/m", "property": "Mössbauer parameters", "of": {"nucleus": "119Sn"}, "method": {"name": "r²SCAN+rVV10", "program": "dft", "known_error": "In our tests its isomer shifts missed 27 measured ones by 0.12 mm/s on average, and its splittings were typically a quarter off, and too large for tin(II)."}, "notes": ["The parameters are for atoms at rest. Velocities are for the γ ray of 23.87 keV. The splitting has the sign of eQVzz, for the excited level's tabulated quadrupole moment Q of −132 mb (Stone, IAEA, INDC(NDS)-0833, 2021). A site's number counts its element's sites in the structure's order.", "The isomer shift is against CaSnO₃ or SnO₂, from the density at the nucleus by a straight line that is fitted to the measured shifts of 27 sites. How well it ranks similar crystals hasn't been tested.", "Spin–orbit coupling is left out, which can move the gradients at and beside In and Sn. In our tests it moved some heavy elements' by next to nothing, and Bi's in Bi₂Se₃ by over half.", "The remaining notes are on the crystal's structure and ground state.", "The gap of a halide in r²SCAN+rVV10 is typically 25 to 35% too narrow, by our tests."], "caution": "The crystal's structure or ground state is in some doubt; see the notes after the results.", "structure": {"cell": {"a": 15.146, "b": 7.486, "c": 7.628, "beta": 110.54}, "sites": [["In", "4i", 0.2694, 0, 0.813], ["Sn", "2a", 0, 0, 0], ["Sn", "4h", 0, 0.2343, 0.5], ["Cl", "4i", 0.1349, 0, 0.3623], ["Cl", "4i", 0.3958, 0, 0.5491], ["Cl", "8j", 0.1101, 0.2538, 0.8826]], "relaxed_in": "r²SCAN+rVV10", "starting_structure": "a calculated one from the Alexandria database"}, "values": {"sites": {"Sn1": {"isomer_shift_mm_per_s": 4.38, "quadrupole_splitting_mm_per_s": 0.5, "Vzz_1e21_V_per_m2": -5.69, "asymmetry": 0.63, "Vzz_axis": "towards a neighbouring Cl"}, "Sn2": {"isomer_shift_mm_per_s": 4.02, "quadrupole_splitting_mm_per_s": 0.62, "Vzz_1e21_V_per_m2": -7.31, "asymmetry": 0.35, "Vzz_axis": "along b"}}, "mean_isomer_shift_mm_per_s": 4.14}, "ground_state": {"method": "r²SCAN+rVV10", "program": "dft", "energy_above_hull_meV_per_atom": 108, "magnetic_order": "none"}, "notes_on_the_results": {"notes": ["By Löwdin's projections, Sn1's valence shell holds 1.96 s and 1.31 p electrons, of which the p orbital along the axis of Vzz holds 0.46 electrons, and the two across it 0.42 each on average; Sn2's valence shell holds 1.88 s and 1.41 p electrons, of which the p orbital along the axis of Vzz holds 0.52 electrons, and the two across it 0.45 each on average. These counts move charge from anions to cations, so they compare only between sites with like neighbours, and to about 0.03 electron. In our tests an imbalance of under 0.2 electron followed the gradient poorly. In a few test crystals an s electron was worth about +3.6 mm/s of shift, and a p electron −0.4.", "The remaining notes are on the crystal's structure and ground state.", "The crystal's relaxation moved far from the starting structure."]}, "run_times": {"this_property": ["r²SCAN+rVV10 single point with electric field gradients (13 atoms, 96 k-points): 10 s on 16 vCPUs (Intel Xeon).", "r²SCAN+rVV10 single point (13 atoms, 96 k-points): 14 s on 16 vCPUs (Intel Xeon).", "Together these used 6.4 vCPU-minutes."]}}